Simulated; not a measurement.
{"formula": "Ge2PoO6", "space_group": "P-31m", "property": "relaxed structure and formation energy", "method": {"name": "r²SCAN", "program": "our DFT code", "known_error": "On oxides and halides in our tests, it missed measured formation enthalpies by 0.07 eV per atom and volumes by 1% on average."}, "notes": ["A learned potential took the relaxation's first steps, and DFT finished it. No distortion of lower symmetry was looked for, except any that an order of spins or orbitals brings, so the crystal may be unstable against one.", "The values with spin–orbit coupling rest on a further run, with no atom moved. All the others leave it out. In our tests on six compounds, our DFT code and VASP differed by 0.01 eV per atom on average in the coupling's effect on the formation energy.", "The hull is built from a list of measured and predicted phases of these elements, in the same method. Most of those were relaxed by a learned potential and then loosely by DFT, which in a few left the potential's cell as it was.", "Without spin–orbit coupling, which lowers free atoms of Tl, Pb, Bi and Po, the cohesive energy is too high.", "The density takes Po's mass number as 209.", "Our list of phases has no other structure of this formula, so none was compared.", "Nearly all the compounds of Po from which the hull is built are copies of like elements' compounds, so a missing competing phase is likelier than usual.", "Polonium has no stable isotope, so this crystal is radioactive.", "Without spin–orbit coupling, the gap in r²SCAN of a compound of Pb, Bi or Po can be far wider than the real one, as it is in PbTe and Bi₂Te₃.", "With spin–orbit coupling a gap in r²SCAN is usually too narrow, so it needn't be nearer the real one than the gap without."], "structure": {"cell": {"a": 4.97, "c": 4.761}, "sites": [["Ge", "2c", "1/3", "2/3", 0], ["Po", "1b", 0, 0, 0.5], ["O", "6k", 0.3679, 0, 0.2179]], "relaxed_in": "r²SCAN", "before_relaxation": {"source": "a guess, made by putting other elements into another crystal's structure, with its cell estimated from like compounds, by learned potentials and a fit to DFT's volumes", "space_group": "P-31m", "cell": {"a": 4.983, "c": 4.778}, "sites": [["Ge", "2c", "1/3", "2/3", 0], ["Po", "1b", 0, 0, 0.5], ["O", "6k", 0.3688, 0, 0.2173]]}}, "values": {"formation_energy_eV_per_atom": -1.582, "energy_above_hull_meV_per_atom": 0, "cohesive_energy_eV_per_atom": 4.58, "band_gap_eV": 3.33, "gap_is_direct": false, "least_direct_gap_eV": 3.49, "density_g_per_cm3": 7.34, "volume_Å3_per_atom": 11.32, "magnetic_order": "none", "formation_energy_with_spin_orbit_eV_per_atom": -1.5, "band_gap_with_spin_orbit_eV": 1.96, "least_direct_gap_with_spin_orbit_eV": 2.09, "dimensions_of_bonding": 3, "is_polar": false, "nearest_neighbours_Å": {"Ge–O": 1.89, "Po–O": 2.27}, "neighbours": {"Ge": "6 O at 1.89 Å [GeO₆ octahedron, angles 81 to 94°]", "Po": "6 O at 2.27 Å [PoO₆ octahedron]", "O": "2 Ge at 1.89 Å (99° apart) and 1 Po at 2.27 Å"}, "shortest_distances_of_other_pairs_Å": {"Ge–Ge": 2.87, "Ge–Po": 3.73}, "lowest_mixture_of_other_formulas": [{"formula": "GeO2", "space_group": "P4_2/mnm", "share_of_atoms": 0.667, "formation_energy_eV_per_atom": -1.818, "structure_is_from": "the Materials Project"}, {"formula": "PoO2", "space_group": "Pbca", "share_of_atoms": 0.333, "formation_energy_eV_per_atom": -1.09, "structure_is_by_analogy": true}], "energy_above_that_mixture_meV_per_atom": -6}, "notes_on_the_results": {"notes": ["Through its 6 O, Ge shares edges with 3 Ge, and corners with 6 Po. Through its 6 O, Po shares corners with 12 Ge.", "The formation energy is relative to diamond Ge, simple cubic Po and O₂ molecules.", "The PoO₂ in the mixture lies 73 meV per atom below a measured form, which is in space group Fm-3m (COD 1534201).", "The relaxed crystal is itself among the listed phases, one built by analogy with a form of PbGe₂O₆.", "No moments survive from a start with parallel spins.", "The band gap is indirect, from a point near k = (0.67, −0.33, 0.16) to A. The least direct gap lies at a point near k = (0.64, −0.32, 0.19). Here k is in the reciprocal axes of the conventional cell."]}, "run_times": {"relaxation_and_ground_state": ["The learned potential PET-MAD, first guess at the structure, which DFT may not use (9 atoms): 10 s on 4 vCPUs (AMD EPYC).", "Our DFT code, r²SCAN single point, 3 runs (9 atoms): from 4 s (4×4×4 k-mesh) to 21 s (96 k-points, spin-polarised) on 4 vCPUs (Intel Xeon), summing to 39 s.", "Our DFT code, r²SCAN relaxation (9 atoms, 96 k-points, 5 steps): 25 s on 4 vCPUs (Intel Xeon).", "Our DFT code, r²SCAN single point with band energies, 5 runs (9 atoms, 96 k-points): from 7 s (bands at 21 k-points) to 17 s (bands at 107 k-points) on 4 vCPUs (Intel Xeon), summing to 51 s.", "Our DFT code, r²SCAN+SOC single point with band energies (9 atoms, 4×4×4 k-mesh, bands at 11 k-points): 30 s on 4 vCPUs (Intel Xeon).", "Our DFT code, r²SCAN+SOC single point with band energies (9 atoms, 4×4×4 k-mesh, with a search for the band edges over many further k-points): 64 s on 16 vCPUs (Intel Xeon).", "Together these used 27 vCPU-minutes."]}}